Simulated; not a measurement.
{"formula": "CuBO2", "space_group": "I-42d", "property": "point defect", "of": {"defect": "Be on B's site"}, "method": {"name": "HSE06 supercell at one k-point, with the atoms held where r²SCAN left them after a search in PBEsol, and corrected for its size", "program": "VASP 6.6.1, with our DFT code for the band gap and the permittivities, and pydefect 0.10.1 for the correction", "known_error": "Only two deep acceptors' levels were checked, which were 0.06 and 0.13 eV deeper than measured; it binds localised holes less deeply than our study in r²SCAN, by up to 2 eV in the widest gaps."}, "notes": ["Charges from +1 to −1 were calculated, in a supercell of 104 atoms whose images lie 9.7 Å apart. There, at one mean-value k-point, away from Γ, VASP relaxed eight defect structures with PBEsol, and then, with r²SCAN, the best at each charge that the defect held. A relaxation stops, often at its first step in the second functional, once it is predicted to gain under 4 meV more in the first or 8 meV in the second, and that gain is counted. One that runs out of steps may have up to 50 meV left. The size correction (after Kumagai and Oba) uses a static permittivity of 9.9 to 11.2 by axis.", "Only the nearest neighbours are listed, so longer bonds may be left out.", "The remaining notes are on the crystal's structure and ground state.", "r²SCAN binds monovalent Cu in oxides too weakly against divalent Cu and the metal, by about 0.1 eV for each Cu atom in our test against measurement. So it makes Cu₂O unstable against CuO and Cu, though the real one is stable.", "r²SCAN puts Cu's and Ag's filled d levels too high, so such a compound's gap is typically 0.8 to 1.5 eV too narrow, and can close."], "caution": "Some of these results are doubtful; see the notes after them.", "structure": {"cell": {"a": 4.326, "c": 6.856}, "sites": [["Cu", "4a", 0, 0, 0], ["B", "4b", 0, 0, 0.5], ["O", "8d", 0.3694, 0.25, 0.125]], "relaxed_in": "r²SCAN", "starting_structure": "a guess, made by putting other elements into a known structure and scaling its cell"}, "values": {"host_band_gap_eV": 2.9, "stable_charges": [0, -1], "further_charges_may_be_stable": true, "transition_levels": [{"charges": "0/-1", "above_valence_band_eV": null, "below_conduction_band_eV": null}]}, "ground_state": {"method": "r²SCAN", "program": "our DFT code", "energy_above_hull_meV_per_atom": 232, "magnetic_order": "none"}, "notes_on_the_results": {"notes": ["VASP then ran HSE06 on two of the defect's structures and on the perfect cell, with the atoms held. Those are the states that were stable in r²SCAN or might become so, and the hybrid hasn't tested any other charge. The valence-band top is the perfect cell's highest level, moved by r²SCAN's step from its k-point to the true top, and the gap of 2.9 eV is HSE06's by our DFT code.", "As the Fermi level rises through the gap, the defect's charge goes from 0 to −1. (0/−1) isn't settled: at a charge of 0, the study in r²SCAN, with self-interaction taken out, traps its hole, and the hybrid binds it less than that study does, and by under 0.6 eV if at all, on a structure from that study. It isn't known whether the defect can turn positive.", "Counting from the valence-band top, the study from r²SCAN's energies, in the same gap, has (0/−1) at 0.98 eV. That study's energy at a charge of 0 isn't plain r²SCAN's, whose self-interaction tends to spread a carrier. The trapped hole's energy is taken from its orbital, as calculated in the same structure without that carrier.", "At a charge of −1, it has 4 O at 1.62 Å, where B had 4 O at 1.49 Å.", "With self-interaction taken out, the study in r²SCAN traps a hole 0.98 eV from the valence-band top, at a charge of 0. Methods can differ by half an eV or more on such a carrier, even on one structure.", "These further numbers aren't settled. A state at a charge of 0 isn't counted, since a carrier is bound less than in r²SCAN with its self-interaction taken out. If it is counted, then by HSE06's own states, at 0 and −1, (0/−1) lies 0.50 eV above the valence-band top.", "No starting structure put a second hole into the first one's distortion, so a state with two may lie lower than any here, which would deepen its level or add one.", "HSE06 often makes so wide a gap too narrow, by a few tenths of an eV or, in the widest, by over 2 eV, so levels may lie further from one edge or both than is given, and one just inside the true gap may be missed."]}, "run_times": {"this_property": ["Our DFT code, r²SCAN single point (8 atoms, 128 k-points): 5 s on 4 vCPUs (AMD EPYC).", "Our DFT code, HSE06 single point with band energies (8 atoms, 245 k-points, bands at 1 k-point): 13 min on 16 vCPUs (AMD EPYC).", "Our DFT code, r²SCAN single point with band energies (8 atoms, 7×7×7 k-mesh, bands at 4 k-points): 8 s on 4 vCPUs (AMD EPYC).", "Our DFT code, r²SCAN DFPT Γ-point phonons, permittivity and Born charges with their ground state (8 atoms, 7×7×7 k-mesh, further k-points of its own for the field's response): 22 s on 16 vCPUs (AMD EPYC).", "pydefect, finite-size charge corrections, 12 runs: 2 to 5 s each on 4 vCPUs, summing to 36 s.", "Its runs, timed or not, include those on the perfect crystal, and the semilocal search for the defect's structures."]}}